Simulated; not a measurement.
{"title": "H₂S breaking the last Si–O back bond of (*O)SiF₃, on amorphous SiO₂ with 4.1 OH per nm² (after 2 HF), at site 1", "sort": "cleavage of the last back bond", "process": "chemical etching, by neutral molecules or atoms in a vacuum, with no ions, light or solvent", "equation": "(*O)SiF₃ + H₂S(g) → *OH + SiF₃(SH)(g)", "notation": "A star marks an atom that is bound to the rest of the solid, a dot a dangling bond, and (g) one molecule or atom in the gas.", "surface": "amorphous SiO₂ with 4.1 OH per nm². On the reacting Si atom, F took the place of OH. The surface had already been through (*O)₃SiF + HF(g) → (*O)₂SiF₂ + *OH. Then came (*O)₂SiF₂ + HF(g) → (*O)SiF₃ + *OH. Each earlier step gave the lowest such product that a search found, whatever its barrier. The values are those of this slab's site 1 alone, and a glass's other sites can differ widely, even with the same formula.", "molecules": ["H₂S, hydrogen sulfide"], "series": [{"series": "A molecule breaks one of a surface atom's bonds (the proton's relay: none; the surface: amorphous SiO₂ with 4.1 OH per nm²; the site: 1; the bond: to *O (a back bond); the atom's end groups: F₃; the atom's bonds to the solid: 1; the earlier steps: 2 × HF)", "what_changes": "the etchant", "here": "H₂S"}, {"series": "A molecule breaks one of a surface atom's bonds (the etchant: H₂S; the proton's relay: none; the atom's end groups: F₃; the atom's bonds to the solid: 1; the earlier steps: 2 × HF; the kind of bond: one to the solid)", "what_changes": "the surface and its site", "here": "amorphous SiO₂ with 4.1 OH per nm²; site 1; (*O)SiF₃; bond to *O (a back bond)"}, {"series": "A molecule breaks one of a surface atom's bonds (the etchant: H₂S; the proton's relay: none; the surface: amorphous SiO₂ with 4.1 OH per nm²; the site: 1; the atom's end groups at first: F; the kind of bond: one to the solid; the earlier steps' gas: HF)", "what_changes": "the number of earlier steps on that atom", "here": "2, (*O)SiF₃, bond to *O (a back bond)"}], "method": {"slab": "The slab was cut from a glass that the learned potential PET-MAD-S 1.6 quenched from the melt, and that r²SCAN+rVV10 relaxed to zero stress. Its lower part is held, and the cut bonds there are capped with H or OH. That potential chose which silanols to condense, and annealed the top, and r²SCAN+rVV10 then chose among several forms. For this record DFT relaxed all but the 34 held atoms of the slab's 104 (Si₂₉H₁₃O₅₉F₃), in a periodic cell of 12.05 by 12.04 Å at 91° (1.45 nm²) that is 25 Å high. The cell's sides and the held atoms' places were set beforehand, with our DFT code, another plane-wave PAW code.", "dft": "Plane-wave PAW DFT in VASP 6.6.1, with a cutoff of 500 eV, the Γ point alone, Gaussian smearing of 0.01 eV and a dipole correction. Each gas is one molecule in a box, at the same cutoff. The PAW datasets are VASP's F_GW_new, H_GW, O_GW_new, S_h and Si, whose projectors are applied in real space on slabs. Structures were converged on r²SCAN+rVV10's own forces, to 0.03 eV/Å unless a doubt says otherwise, by our optimiser, in which a learned potential only chooses the next point. Each energy is then a single point from a fresh start, with its total moment held at a whole number. Where a closed shell on a slab had orbitals that polarise easily, or a narrow gap, a start with opposed moments was tried too, and a triplet if that won, if the gap was narrow or, in r²SCAN+rVV10, if one atom had filled and empty levels close together. A molecule with a small gap was tried at other total moments. Other methods began from r²SCAN+rVV10's moments, and on a slab kept an open shell's total. The lowest state is given, and that search can miss a lower one. The values in HSE06-D3(BJ), rev-vdW-DF2 and RPBE are such single points on r²SCAN+rVV10's structures, and not those methods' own minima or saddles. RPBE has no dispersion term, so can put a state that dispersion binds, as it does a large adsorbed molecule, far too high. Short launches in RPBE start each run, seed its spins, and print the charges of r²SCAN+rVV10's orbitals, which they then hold still. Their energies and forces, of which VASP can warn, aren't used. HSE06's exact exchange is on VASP's coarser grid (PRECFOCK = Fast), which by an estimate puts about 1% of such cases off by 0.02 to 0.05 eV, or over 10% of a small value.", "search": "Paths were searched with the potential PET-MAD (PET-MAD-S 1.6, learned from r²SCAN without spin), with D3(BJ) added. From 1 choice of reacting atoms it relaxed 221 poses with the bonds half made, tried to climb from 27 of them to saddles, and drove the bonds from 16 other starts, and found 40 paths, repeats included. 6 of the lowest paths were then tried in DFT. The record gives one that runs downhill from the gas if there is one, and otherwise the lowest, preferring those without side reactions. Each saddle has a negative curvature in DFT, and was followed down on both sides. A lower path, or another reaction altogether, may exist. Any barrier between the gas and the path's start wasn't searched for in DFT. Beside those counts, a second search from 40 new starts, with another learned potential, offered DFT two further paths. The lowest product was also sought by a second search, from new starts.", "clusters": "A value “on a cluster” is the slab's in HSE06-D3(BJ), plus the named method's less HSE06-D3(BJ)'s on H5F3OSSi2, which is cut from each structure around the reacting atoms, with H on its 3 cut bonds. A gas is its own cluster. Those runs are PySCF's, all-electron and scalar-relativistic (X2C), with density fitting and no counterpoise correction. The functionals are in x2c-TZVPPall with added diffuse functions, and the VV10 and rVV10 terms are evaluated on densities that were converged without them. CCSD(T) is on restricted Hartree–Fock orbitals in x2c-TZVPPall, with a frozen core, and without the empty natural orbitals that MP2 and HSE06 hardly fill. MP2 adds those orbitals and the step to x2c-QZVPPall with diffuse functions, without extrapolating. Whatever the cluster leaves out, such as most of a molecule's binding by dispersion, stays the hybrid's. As a test of the cut, the change from r²SCAN+rVV10 to HSE06-D3(BJ) in the barrier differs by 0.00 eV between cluster and slab, or 0% of that value. In six steps of deposition, ωB97M-V's values on a cluster lay a mean 0.07 eV (6%) from its values on the whole slab in our DFT code, mostly binding more, and 0.19 eV (25%) for one adsorption.", "zero_point_terms": "They are harmonic, from the vibrations of 9 atoms at and around the reacting bonds, with all the others held. DFT's are from central differences of 0.03 Å, which soften the turning of an X–H, so that a free H₂'s or HF's reads up to about 200i cm⁻¹. "}, "known_errors": ["Where 17 saddles from the same search were set against experiments, mostly for small molecules on silicon and metals, r²SCAN+rVV10's energy from the gas was off by 0.38 eV on average (70% of their mean size), and too low in 16. Against seven measured activation energies of eliminations from silanes, halodisilanes and germanes in the gas, r²SCAN+rVV10 with zero-point terms was off by 0.18 eV on average (8%), and missed our mark on the changes between like reactions (0.28 eV off, or about 100% of their mean size). On those molecules ωB97M-V (7%) and CCSD(T) (5%) met our marks. The highest step of one atom's removal didn't predict the measured activation energies of eight whole etches of Si and SiO₂, and missed our mark. Three of those, all by halogens or their atoms, had a stage for which no path to a stable product was found, and the other five were off by 0.8 eV on average (about 80%). These checks, and any counts of repeated searches, are from calculations in our DFT code, another code. The quickest 26 of 28 steps that were searched afresh in both codes had the same sort of outcome, though in one a search found only a part of the path. Their r²SCAN+rVV10 barriers and other energies differed by a mean 0.018 eV (under 2%), and by at most 0.05 eV but for two reaction energies (0.13 and 0.28 eV), whose searches probably found different products. The other 2 weren't compared.", "In a random 44 steps with a whole barrier, a harder search from another seed moved that by a mean 0.04 eV (3%), and lowered no highest saddle by over 0.05 eV, but in two it found only a barrier 0.3 or 0.5 eV (5 or 48%) higher. Of eight with a partial or stray path, it lowered one by 1.05 eV (75% of those barriers' mean). Of 11 with no barrier, it gave a saddle in one. ", "Energies are electronic ones, extrapolated to no smearing, with no zero-point, thermal or entropy terms and no spin–orbit coupling. They hold for this slab and coverage, and the slab's size wasn't varied for this case.", "A surface that earlier steps prepared may not be in its lowest form. "], "doubts": ["This is one patch of 1.5 nm² of one glass, whose sites differ from each other and from other patches'. It has strained small rings, and hollows about 5 Å deep."], "reacting_bonds": {"mechanism_searched": "The reacting Si atom gains SH, and the O atom from which it parts gains H.", "site_and_mechanism": "directly", "bonds_to_form": ["Si74–S105", "O78–H106"], "bonds_to_break": ["S105–H106", "Si74–O78"]}, "outcome": "Two saddles were found on the path.", "values": [{"quantity": "barrier", "definition": "The energy of saddle 1 less that of the adsorbed complex. It's the path's largest rise from a minimum to a later saddle. The path itself starts 0.32 eV above the latter, and no barrier between those two was calculated.", "eV": {"r²SCAN+rVV10": 1.5, "CCSD(T) on a cluster": 1.85, "HSE06-D3(BJ)": 1.57, "rev-vdW-DF2": 1.42, "RPBE": 1.61, "ωB97M-V on a cluster": 1.7}, "agreement": "The slab's 3 methods with dispersion span 0.15 eV, or 10% of r²SCAN+rVV10's value.", "zero_point_term_to_add_eV": {"r²SCAN+rVV10": -0.05}}, {"quantity": "saddle's energy from the gas", "definition": "The energy of saddle 1 less that of the reactants apart. It's negative where the saddle lies below the gas's level.", "eV": {"r²SCAN+rVV10": 1.08, "CCSD(T) on a cluster": 1.44, "HSE06-D3(BJ)": 1.12, "rev-vdW-DF2": 1.0, "RPBE": 1.49, "ωB97M-V on a cluster": 1.27}, "agreement": "The slab's 3 methods with dispersion agree on the sign, and span 0.12 eV, or 11% of r²SCAN+rVV10's value. RPBE, without dispersion, has the same sign as r²SCAN+rVV10.", "zero_point_term_to_add_eV": {"r²SCAN+rVV10": 0.01}}, {"quantity": "reverse barrier", "definition": "The energy of saddle 1 less that of the path's end. It's the largest such rise on the way back from the path's end.", "eV": {"r²SCAN+rVV10": 0.69, "CCSD(T) on a cluster": 0.93, "HSE06-D3(BJ)": 0.76, "rev-vdW-DF2": 0.67, "RPBE": 0.9, "ωB97M-V on a cluster": 0.86}, "agreement": "The slab's 3 methods with dispersion span 0.09 eV, or 13% of r²SCAN+rVV10's value.", "zero_point_term_to_add_eV": {"r²SCAN+rVV10": -0.12}}, {"quantity": "adsorption energy", "definition": "The energy of the adsorbed complex less that of the reactants apart. It's negative where the gas binds, before it reacts. Only places near the reacting sites were searched.", "eV": {"r²SCAN+rVV10": -0.42, "CCSD(T) on a cluster": -0.42, "HSE06-D3(BJ)": -0.45, "rev-vdW-DF2": -0.42, "RPBE": -0.11, "ωB97M-V on a cluster": -0.43}, "agreement": "The slab's 3 methods with dispersion agree on the sign, and span 0.03 eV, or 7% of r²SCAN+rVV10's value. RPBE, without dispersion, has the same sign as r²SCAN+rVV10.", "zero_point_term_to_add_eV": {"r²SCAN+rVV10": 0.06}}, {"quantity": "reaction energy", "definition": "The energy of the products apart less that of the reactants apart. It's negative where the step releases energy. The surface after was relaxed from this path's end, and may not be in its lowest form.", "eV": {"r²SCAN+rVV10": 0.94, "CCSD(T) on a cluster": 1.03, "HSE06-D3(BJ)": 0.87, "rev-vdW-DF2": 0.79, "RPBE": 0.46, "ωB97M-V on a cluster": 0.95}, "agreement": "The slab's 3 methods with dispersion agree on the sign, and span 0.15 eV, or 16% of r²SCAN+rVV10's value. RPBE, without dispersion, has the same sign as r²SCAN+rVV10.", "zero_point_term_to_add_eV": {"r²SCAN+rVV10": 0.09}}, {"quantity": "reaction energy to the lowest product found", "definition": "The same equation's energy, to the lowest product of a separate search over sites and conformers, which a learned potential proposed and DFT relaxed. No path to that product was calculated. This case's series take this value. Its route or site: directly. In it O78 is bonded to H106 and Si71; H106 is bonded to O78.", "eV": {"r²SCAN+rVV10": 0.73, "HSE06-D3(BJ)": 0.68, "rev-vdW-DF2": 0.59, "RPBE": 0.32}, "agreement": "The slab's 3 methods with dispersion agree on the sign, and span 0.14 eV, or 19% of r²SCAN+rVV10's value. RPBE, without dispersion, has the same sign as r²SCAN+rVV10."}, {"quantity": "reaction energy before anything leaves", "definition": "The energy of the path's end less that of the reactants apart.", "eV": {"r²SCAN+rVV10": 0.39, "CCSD(T) on a cluster": 0.51, "HSE06-D3(BJ)": 0.36, "rev-vdW-DF2": 0.33, "RPBE": 0.59, "ωB97M-V on a cluster": 0.41}, "agreement": "The slab's 3 methods with dispersion agree on the sign, and span 0.06 eV, or 15% of r²SCAN+rVV10's value. RPBE, without dispersion, has the same sign as r²SCAN+rVV10.", "zero_point_term_to_add_eV": {"r²SCAN+rVV10": 0.13}}, {"quantity": "desorption energy of what leaves", "definition": "The energy of the products apart less that of the path's end. It includes the surface's relaxation afterwards, and no barrier to it was searched for. In r²SCAN+rVV10 its surface after the step lies 0.21 eV above the lowest product found, so a better way to the gas may need up to that much less.", "eV": {"r²SCAN+rVV10": 0.55, "CCSD(T) on a cluster": 0.52, "HSE06-D3(BJ)": 0.52, "rev-vdW-DF2": 0.46, "RPBE": -0.13, "ωB97M-V on a cluster": 0.55}, "agreement": "The slab's 3 methods with dispersion agree on the sign, and span 0.09 eV, or 16% of r²SCAN+rVV10's value. RPBE, without dispersion, has the opposite sign to r²SCAN+rVV10.", "zero_point_term_to_add_eV": {"r²SCAN+rVV10": -0.04}}], "rate_constants": {"about": "log₁₀ of rates in s⁻¹ over one saddle at one site, by harmonic transition-state theory. Each takes its method's energies, and r²SCAN+rVV10's quantum vibrations of the atoms that the zero-point terms cover, with those under 50 cm⁻¹ raised to that. The spread is that of the methods with dispersion. It isn't the whole error, since tunnelling, other paths, anharmonic motion and the other atoms' entropy are left out. None is given where a barrier is too low for the theory, or from a molecule that the method binds by under 3kT. They haven't been checked against measurements, and aren't rates of growth or etching.", "tables": [{"of": "From the gas over saddle 1. It's for a free site and an ideal gas at 1 Torr, and holds while adsorbed molecules mostly desorb again. None is given where they would mostly fill the site.", "rates": [{"celsius": 25, "log10_per_second": {"r²SCAN+rVV10": -16.5, "CCSD(T) on a cluster": -22.5, "HSE06-D3(BJ)": -17.2, "rev-vdW-DF2": -15.2, "RPBE": -23.5, "ωB97M-V on a cluster": -19.7}, "spread_in_decades": 7.3}, {"celsius": 250, "log10_per_second": {"r²SCAN+rVV10": -8.7, "CCSD(T) on a cluster": -12.1, "HSE06-D3(BJ)": -9.0, "rev-vdW-DF2": -7.9, "RPBE": -12.6, "ωB97M-V on a cluster": -10.5}, "spread_in_decades": 4.2}, {"celsius": 600, "log10_per_second": {"r²SCAN+rVV10": -4.3, "CCSD(T) on a cluster": -6.4, "HSE06-D3(BJ)": -4.5, "rev-vdW-DF2": -3.8, "RPBE": -6.7, "ωB97M-V on a cluster": -5.4}, "spread_in_decades": 2.6}]}, {"of": "From the adsorbed complex over saddle 1. The molecule can desorb instead, so this doesn't rank gases by how readily they react.", "rates": [{"celsius": 25, "log10_per_second": {"r²SCAN+rVV10": -13.1, "CCSD(T) on a cluster": -18.9, "HSE06-D3(BJ)": -14.2, "rev-vdW-DF2": -11.6, "RPBE": null, "ωB97M-V on a cluster": -16.4}, "spread_in_decades": 7.3}, {"celsius": 250, "log10_per_second": {"r²SCAN+rVV10": -2.6, "CCSD(T) on a cluster": -6.0, "HSE06-D3(BJ)": -3.3, "rev-vdW-DF2": -1.8, "RPBE": null, "ωB97M-V on a cluster": -4.5}, "spread_in_decades": 4.2}, {"celsius": 600, "log10_per_second": {"r²SCAN+rVV10": 2.9, "CCSD(T) on a cluster": 0.9, "HSE06-D3(BJ)": 2.5, "rev-vdW-DF2": 3.4, "RPBE": null, "ωB97M-V on a cluster": 1.8}, "spread_in_decades": 2.5}]}, {"of": "Backwards from the path's end over saddle 1. The molecule can desorb instead, so this doesn't rank gases by how readily they react.", "rates": [{"celsius": 25, "log10_per_second": {"r²SCAN+rVV10": 2.5, "CCSD(T) on a cluster": -1.4, "HSE06-D3(BJ)": 1.4, "rev-vdW-DF2": 2.9, "RPBE": null, "ωB97M-V on a cluster": -0.4}, "spread_in_decades": 4.3}, {"celsius": 250, "log10_per_second": {"r²SCAN+rVV10": 6.7, "CCSD(T) on a cluster": 4.4, "HSE06-D3(BJ)": 6.0, "rev-vdW-DF2": 6.9, "RPBE": null, "ωB97M-V on a cluster": 5.0}, "spread_in_decades": 2.5}, {"celsius": 600, "log10_per_second": {"r²SCAN+rVV10": 8.9, "CCSD(T) on a cluster": 7.6, "HSE06-D3(BJ)": 8.5, "rev-vdW-DF2": 9.1, "RPBE": null, "ωB97M-V on a cluster": 7.9}, "spread_in_decades": 1.5}]}]}, "states": {"about": "All of these are r²SCAN+rVV10's, unless a key names another method. An atom's number is its place in the cell, and a bonded neighbour is any atom within about 1.3 times the sum of the covalent radii, which at a saddle can be a mere contact. Energies count from the surface before the step, with any arriving gas far away. An imaginary wavenumber is from DFT's curvature along a direction that the optimiser's model gave, so its size is roughly a lower limit. Stiff vibrations are the harmonic ones above 1300 cm⁻¹, of the atoms around the reacting bonds alone. A slab's gap and edges are those of the whole thin slab at its k-points, surface states and underside included, so they aren't the material's own. Where a molecule has no bound empty level, its LUMO is a state of its box. The dipole is the whole cell's, and is positive where its positive end is on top. Bader's charges are from VASP's smooth valence density, in basins that critic2 found, and in tests lay up to 0.23 e from those of our DFT code (about 6% of Si's, and 10% of H's). ", "in_order": [{"state": "the surface before the step", "is": "a minimum", "lengths_Å": {"Si74–O78": 1.6}, "bonded_neighbours_Å": {"Si74": "F100 1.56, F103 1.57, F101 1.57, O78 1.60", "O78": "Si74 1.60, Si71 1.63"}, "bader_charges_e": {"Si74": 3.29, "O78": -1.62}, "gap_eV": {"r²SCAN+rVV10": 6.43, "HSE06-D3(BJ)": 7.53}, "band_edges_from_the_vacuum_eV": {"r²SCAN+rVV10": {"highest_filled": -8.19, "lowest_empty": -1.76}, "HSE06-D3(BJ)": {"highest_filled": -9.13, "lowest_empty": -1.6}}, "dipole_e_Å": -0.34, "angles_deg": {"Si74–O78–Si71": 142}}, {"state": "the arriving gas", "is": "a molecule of H₂S", "lengths_Å": {"S105–H106": 1.34}, "stiff_vibrations_per_cm": [2692, 2705], "bonded_neighbours_Å": {"S105": "H106 1.34, H107 1.34", "H106": "S105 1.34"}, "bader_charges_e": {"S105": 0.12, "H106": -0.06}, "homo_lumo_gap_eV": {"r²SCAN+rVV10": 6.15, "HSE06-D3(BJ)": 6.45}}, {"state": "the adsorbed complex", "is": "a minimum off the path, the lowest that was found with the gas whole, which may lie at another site", "energy_eV": -0.42, "lengths_Å": {"S105–H106": 1.34, "S105–H93": 2.31, "H107–O80": 2.37}, "stiff_vibrations_per_cm": [2652, 2686], "bonded_neighbours_Å": {"O80": "Si75 1.63, Si79 1.66", "H93": "O92 0.98", "S105": "H106 1.34, H107 1.34", "H106": "S105 1.34", "H107": "S105 1.34"}, "bader_charges_e": {"O80": -1.62, "H93": 0.66, "S105": 0.08, "H106": -0.03, "H107": 0.0, "sum over the atoms from the gas": 0.05}, "gap_eV": {"r²SCAN+rVV10": 5.45, "HSE06-D3(BJ)": 6.21}, "dipole_e_Å": -0.34}, {"state": "the path's start", "is": "a minimum", "energy_eV": -0.1, "lengths_Å": {"Si74–S105": 3.57, "O78–H106": 4.11, "S105–H106": 1.34, "Si74–O78": 1.6}}, {"state": "saddle 1", "is": "a saddle", "energy_eV": 1.08, "lengths_Å": {"Si74–S105": 2.31, "O78–H106": 1.15, "S105–H106": 1.74, "Si74–O78": 1.76}, "angles_deg": {"H106–S105–Si74": 61, "O78–Si74–S105": 79, "S105–H106–O78": 129, "Si74–O78–H106": 90}, "imaginary_wavenumber_per_cm": 792, "stiff_vibrations_per_cm": [1703, 2658], "bonded_neighbours_Å": {"Si74": "F101 1.58, F100 1.61, F103 1.66, O78 1.76, S105 2.31", "O78": "H106 1.15, Si71 1.68, Si74 1.76", "S105": "H107 1.34, H106 1.74, Si74 2.31", "H106": "O78 1.15, S105 1.74"}, "bader_charges_e": {"Si74": 3.19, "O78": -1.54, "S105": -0.5, "H106": 0.55}, "gap_eV": {"r²SCAN+rVV10": 5.55, "HSE06-D3(BJ)": 6.34}, "dipole_e_Å": -0.71}, {"state": "intermediate 1", "is": "a minimum", "energy_eV": 0.77, "lengths_Å": {"Si74–S105": 2.18, "O78–H106": 1.02, "S105–H106": 2.72, "Si74–O78": 1.82}}, {"state": "saddle 2", "is": "a saddle", "energy_eV": 0.79, "lengths_Å": {"Si74–S105": 2.17, "O78–H106": 1.02, "S105–H106": 2.65, "Si74–O78": 1.86}, "angles_deg": {"H106–S105–Si74": 61, "O78–Si74–S105": 89, "S105–H106–O78": 90, "Si74–O78–H106": 117}, "stiff_vibrations_per_cm": [1317, 2701, 2789], "bonded_neighbours_Å": {"Si74": "F101 1.59, F100 1.64, F103 1.68, O78 1.86, S105 2.17", "O78": "H106 1.02, Si71 1.70, Si74 1.86", "S105": "H107 1.34, Si74 2.17", "H106": "O78 1.02"}, "bader_charges_e": {"Si74": 3.15, "O78": -1.56, "S105": -0.58, "H106": 0.71}, "gap_eV": {"r²SCAN+rVV10": 4.51, "HSE06-D3(BJ)": 5.32}, "dipole_e_Å": -0.76}, {"state": "the path's end", "is": "a minimum", "energy_eV": 0.39, "lengths_Å": {"Si74–S105": 2.1, "O78–H106": 0.98, "S105–H106": 3.05, "Si74–O78": 2.79}, "stiff_vibrations_per_cm": [2652, 3410], "bonded_neighbours_Å": {"Si74": "F101 1.56, F100 1.58, F103 1.59, S105 2.10", "O78": "H106 0.98, Si71 1.62", "S105": "H107 1.35, Si74 2.10", "H106": "O78 0.98"}, "bader_charges_e": {"Si74": 3.14, "O78": -1.49, "S105": -0.61, "H106": 0.69}, "gap_eV": {"r²SCAN+rVV10": 6.31, "HSE06-D3(BJ)": 7.1}, "dipole_e_Å": -0.3}, {"state": "the surface after the step", "is": "a minimum", "lengths_Å": {"O78–H106": 0.97}, "stiff_vibrations_per_cm": [3537], "bonded_neighbours_Å": {"O78": "H106 0.97, Si71 1.61", "H106": "O78 0.97"}, "bader_charges_e": {"O78": -1.5, "H106": 0.69}, "gap_eV": {"r²SCAN+rVV10": 6.39, "HSE06-D3(BJ)": 7.49}, "band_edges_from_the_vacuum_eV": {"r²SCAN+rVV10": {"highest_filled": -8.16, "lowest_empty": -1.77}, "HSE06-D3(BJ)": {"highest_filled": -9.1, "lowest_empty": -1.61}}, "dipole_e_Å": -0.36}, {"state": "the leaving gas", "is": "a molecule of SiHSF₃", "lengths_Å": {"Si74–S105": 2.09}, "stiff_vibrations_per_cm": [2667], "bonded_neighbours_Å": {"Si74": "F100 1.57, F103 1.57, F101 1.57, S105 2.09", "S105": "H107 1.34, Si74 2.09"}, "bader_charges_e": {"Si74": 3.14, "S105": -0.62}, "homo_lumo_gap_eV": {"r²SCAN+rVV10": 6.65, "HSE06-D3(BJ)": 7.2}}]}, "structures": {"about": "Positions in Å of the reacting groups and the atoms that hold them, with the vacuum along +z. The minima and saddles are r²SCAN+rVV10's. The slab is periodic in its plane, so two bonded atoms may be printed a cell apart.", "the path's start": "Si71 10.85 0.39 14.53; Si74 9.56 1.52 16.87; O78 9.72 0.43 15.72; F100 8.14 2.18 16.96; F101 9.99 1.01 18.28; F103 10.54 2.74 16.53; S105 7.06 -0.62 18.25; H106 6.78 -1.75 17.59; H107 6.32 0.11 17.41", "saddle 1": "Si71 10.92 0.44 14.51; Si74 9.66 1.68 17.09; O78 9.84 0.49 15.80; F100 8.47 2.75 17.18; F101 10.67 1.56 18.30; F103 10.62 2.71 16.21; S105 8.34 -0.04 17.89; H106 9.18 -0.25 16.39; H107 7.26 0.35 17.20", "saddle 2": "Si71 10.79 0.43 14.56; Si74 9.34 1.68 17.06; O78 9.52 0.45 15.68; F100 8.58 3.11 17.33; F101 10.44 1.26 18.13; F103 10.42 2.54 16.11; S105 7.65 0.53 17.81; H106 8.71 -0.14 15.48; H107 6.74 1.48 17.57", "the path's end": "Si71 10.76 0.42 14.59; Si74 9.91 2.18 17.93; O78 9.60 0.49 15.73; F100 10.11 3.17 19.13; F101 10.47 0.79 18.40; F103 10.86 2.74 16.78; S105 7.88 2.25 17.39; H106 8.77 0.00 15.53; H107 7.58 3.02 18.45"}, "run_times": ["search for the lowest product with the learned potential PET-MAD and D3(BJ), 3 runs (102 to 107 atoms): 634 to 831 s each on 16 vCPUs (AMD EPYC).", "relaxations with the learned potential PET-MAD and D3(BJ) (104 atoms): 685 s on 8 vCPUs (Intel Xeon).", "search for the step's paths with the learned potential PET-MAD and D3(BJ) (107 atoms): 4,442 s on 16 vCPUs (AMD EPYC).", "starts for a second search with the learned potential PET-MAD and D3(BJ) (107 atoms): 547 s on 8 vCPUs (AMD EPYC).", "searches for saddles and their ends with a learned potential, and not DFT (107 atoms): 31 s on one shared H100.", "single points on a second search's paths with the learned potential PET-MAD and D3(BJ) (107 atoms): 195 s on 4 vCPUs (AMD EPYC).", "first guesses at the step's saddles with the learned potential PET-MAD and D3(BJ) (107 atoms): 633 s on 16 vCPUs (AMD EPYC).", "relaxations with a learned potential, and not DFT (101 atoms): 71 s on one shared H100.", "checks of the proposed structures with the learned potential PET-MAD and D3(BJ) (107 atoms): 107 s on 8 vCPUs (AMD EPYC).", "single points of a molecule or a capped cluster in HSE06-D3(BJ), ωB97M-V, r²SCAN+rVV10, in a triple-zeta basis, in PySCF, 8 runs (3 to 12 atoms): 10 to 89 s each on 8 vCPUs (AMD EPYC, Intel Xeon).", "CCSD(T) of a molecule or a capped cluster in a triple-zeta basis, with MP2 in a quadruple-zeta one, in PySCF, 4 runs (3 to 9 atoms): 8 to 85 s each on 8 vCPUs (AMD EPYC, Intel Xeon).", "CCSD(T) of a molecule or a capped cluster in a triple-zeta basis, with MP2 in a quadruple-zeta one, in PySCF, 4 runs (12 atoms): 211 to 268 s each on 16 vCPUs (AMD EPYC)."]}